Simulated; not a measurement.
{"formula": "Na4TlF5", "space_group": "C2/m", "property": "refractive index and optical absorption", "method": {"name": "r²SCAN by independent particles, moved to HSE06's gap, without excitons, local fields, phonons or spin–orbit coupling", "program": "dft", "known_error": "In our tests on 54 crystals with direct gaps over 1.2 eV, it missed the refractive index measured below the gap by 3% on average, while Abbe numbers were about a quarter too high, and absorption near the edge was often only half the measured."}, "notes": ["If p, d or f levels of Tl form a band edge, spin–orbit coupling mixes them, which can shrink the spread between polarisations.", "The onsets share the error of HSE06's gap. In our tests on ten halides of Tl or Pb, HSE06 without spin–orbit coupling missed the measured gap by 0.3 eV on average, either way.", "In our tests on five halides of Tl or Pb, HSE06's gap with the coupling was 0.4 to 1.0 eV narrower than the measured one.", "Coordinates of k are in the reciprocal axes of the conventional cell.", "The remaining notes are on the crystal's structure and ground state.", "Without spin–orbit coupling, the gap in r²SCAN of a halide of Tl or Pb is typically about 10% too narrow.", "With spin–orbit coupling a gap in r²SCAN is usually too narrow, so it needn't be nearer the real one than the gap without."], "caution": "Some of these results are doubtful; see the notes after them.", "values": {"refractive_index_at_long_wavelengths": 1.6, "electronic_permittivity": 2.57, "refractive_index_at_589_nm": 1.65, "refractive_index_at_589_nm_by_polarisation": {"at 21° from a": 1.58, "at 49° from c": 1.59, "along b": 1.76}, "birefringence_at_long_wavelengths": 0.122, "birefringence_at_589_nm": 0.175, "abbe_number": 17, "onset_of_direct_absorption_at_1_per_μm_eV": 3.98, "onset_above_band_gap_eV": 0.0, "onset_of_direct_absorption_at_10_per_μm_eV": 3.98, "direct_absorption_at_589_nm_per_μm": 0, "efficiency_of_an_ideal_solar_cell_0.5_μm_thick_by_direct_absorption_percent": 0.0}, "structure": {"cell": {"a": 11.141, "b": 3.347, "c": 8.666, "beta": 118.48}, "sites": [["Na", "4i", 0.1927, 0, 0.7692], ["Na", "4i", 0.402, 0, 0.5937], ["Tl", "2a", 0, 0, 0], ["F", "2c", 0, 0, 0.5], ["F", "4i", 0.2092, 0, 0.3261], ["F", "4i", 0.3919, 0, 0.1428]], "relaxed_in": "r²SCAN", "starting_structure": "a calculated one from the Alexandria database"}, "ground_state": {"method": "r²SCAN", "program": "dft", "energy_above_hull_meV_per_atom": 61, "magnetic_order": "none"}, "notes_on_the_results": {"notes": ["Every transition is moved up by 0.50 eV, which makes the least direct gap 3.98 eV, as in HSE06. That is also its band gap.", "The transition across r²SCAN's least direct gap, at the zone-boundary point k = (0.5, 0.5, −0.5), is allowed: its Kane energy 2|p|²/m is 3.29 eV, as a mean over polarisations.", "Some polarisation reaches 1 per μm at 3.98 eV, and at 5.50 eV all of them do, a spread of 1.53 eV. The first polarisation lies along b and the last at 6° from c, 90° apart.", "Up to 11 eV, the mean ε₂, smoothed by 0.1 eV, has 5 peaks, of which the lowest in energy and the most prominent are 2.7 at 4.1 eV, 2.7 at 7.2 eV, 2.6 at 8.1 eV and 1.1 at 10.5 eV.", "Spin–orbit coupling, which is left out, narrows the least direct gap by 0.22 eV, and may move the onsets by as much."]}, "run_times": {"this_property": ["HSE06 single point with band energies (10 atoms, 36 k-points, bands at 4 k-points): 14 s on 16 vCPUs (Intel Xeon).", "r²SCAN single point with independent-particle optics (10 atoms, 120 k-points, 60-point k-mesh for the optics, 73 bands, k·p interpolation between the k-points): 56 s on 4 vCPUs (Intel Xeon).", "r²SCAN single point with independent-particle optics (10 atoms, 120 k-points, 1 k-point for the optics, 17 empty bands): 16 s on 4 vCPUs (Intel Xeon).", "Together these used 8.5 vCPU-minutes."]}}